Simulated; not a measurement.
{"formula": "DyAg5F8", "space_group": "I-4", "property": "band gap", "method": {"name": "HSE06, without phonons or spin–orbit coupling", "program": "our DFT code", "known_error": "In our tests on 80 compounds of Cu or Ag, HSE06 missed the measured gap by 0.35 eV on average, and was usually too narrow."}, "notes": ["Real 4f levels can lie within the gap, and absorb light below it.", "Coordinates of k are in the reciprocal axes of the conventional cell.", "The remaining notes are on the crystal's structure and ground state.", "Dy is calculated as trivalent, with its 4f electrons held in the core, so their moment and levels are left out. Its PAW file is pslibrary's, regenerated with an added f projector that was set by agreement with VASP."], "caution": "The crystal's structure or ground state is in some doubt; see the notes after the results.", "structure": {"cell": {"a": 7.219, "c": 7.278}, "sites": [["Ag", "2a", 0, 0, 0], ["Ag", "8g", 0.0916, 0.2504, 0.6672], ["Dy", "2c", 0, 0.5, 0.25], ["F", "8g", 0.0491, 0.3242, 0.9924], ["F", "8g", 0.0708, 0.2098, 0.3354]], "relaxed_in": "r²SCAN", "starting_structure": "a calculated one from the Alexandria database"}, "values": {"band_gap_eV": 2.56, "gap_type": "indirect", "valence_top_at": "zone-boundary point k = (0.5, 0.5, 0)", "conduction_bottom_at": "Γ", "least_direct_gap_eV": 2.71, "least_direct_gap_at": "Γ"}, "ground_state": {"method": "r²SCAN", "program": "our DFT code", "energy_above_hull_meV_per_atom": 12, "band_gap_eV": 1.19, "magnetic_order_without_4f_moments": "none"}, "notes_on_the_results": {"notes": ["The remaining notes are on the crystal's structure and ground state.", "The crystal's relaxation moved far from the starting structure."]}, "run_times": {"this_property": ["Our DFT code, HSE06 single point with band energies (14 atoms, 108 k-points, bands at 2 k-points): 2.0 min on 16 vCPUs (Intel Xeon)."]}}